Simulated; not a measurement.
{"material": "bilayer Ge₂Sb₂Te₅", "family": "van der Waals bilayers", "design": {"layer": "Ge2Sb2Te5"}, "method": "The DFT code. r²SCAN+rVV10 with PAW at 500 eV (700 eV for the lattice) and 0.1 eV of Gaussian smearing, on two layers in about 14 Å or more of vacuum. The lattice and atoms are relaxed, and again with the layers pressed up to 1.2 Å closer, and the lower minimum is kept. Then one layer is moved in steps of 0.1 to 0.25 Å, and the planes of atoms are nudged. Band gaps are found on a k-mesh, where any spin–orbit shift is r²SCAN's, and any shift to HSE06 is interpolated from a mesh that may be coarser.", "check_against_measurements": {"summary": "Against the shear modes of few-layer graphene, hBN and 18 stacks of chalcogenides, measured by Raman scattering or pump and probe, the mean shear stiffness was 38% off in a change between two of them, and it met the check's bar only without Bi₂Te₃ (Zhao et al., 2014), which had been set aside beforehand. It was too low in every case, and by 26 to 62% in the tellurides, among them MnBi₂Te₄ (Bartram et al., 2022), the only magnet or ternary, and one crystal's softer direction was threefold off (Froehlicher et al., 2017). Against breathing modes the normal stiffness was too low in 17 of 20 crystals, and most of its error is from Bi₂Te₃ and MnBi₂Te₄, whose measurements others contradict. The gap was 0.15 Å wider on average than 26 bulk crystals' (Crystallography Open Database), or 0.08 Å without the four whose outermost atoms are pnictogens. The work of separation missed its bar, and at 0.19 J/m² off in a change did no better than predicting none.", "properties": {"shear stiffness": {"bar": "met", "least_change_taken_as_resolved": "40%"}, "normal stiffness": {"bar": "missed, with an error in a change of 76% on all 20 crystals, against a bar of 28%, and 104% for predicting no change", "least_change_taken_as_resolved": "80%"}, "gap between the layers": {"bar": "missed, with an error in a change of 0.33 Å, against a bar of 0.15, and 0.64 for predicting no change", "least_change_taken_as_resolved": "0.35 Å"}}, "failed": {"work of separation": "an error in a change of 0.19 J/m², against a bar of 0.10 and 0.19 for predicting no change"}}, "no_result": "The stack is not at a minimum: its energy falls as some of its planes move.", "run_times": ["r²SCAN+rVV10 relaxation of the lattice in the DFT code, 2 runs (18 atoms): 164 to 186 s each on 16 vCPUs (AMD EPYC).", "r²SCAN+rVV10 relaxation, 3 runs (9 to 18 atoms): 21 to 55 s each on 16 vCPUs (AMD EPYC, Intel Xeon).", "r²SCAN+rVV10 single points, 13 runs (18 atoms): 74 to 1,342 s each on 16 vCPUs (AMD EPYC, Intel Xeon)."]}